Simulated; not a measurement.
{"formula": "CaFe2Si2B", "space_group": "P4/mmm", "property": "magnetic ground state among collinear orders", "method": {"name": "r²SCAN", "program": "dft", "known_error": "On metals of V to Ni other than oxides and halides in our tests, it told rightly whether a magnet has a net moment or is an antiferromagnet in 82 of 96, made strong magnets' net moments 14% too large on average, and gave moments to 13 of 22 that have no magnetic order. Its competing phases and elements may have used any of our builds. Put on one zero, their energies agreed within 0.13 meV per atom in nine of ten, but about one magnetic run in fifty ended in another state."}, "notes": ["The moments are spins alone, and a site's is that within a sphere whose radius is about 0.4 of its atom's shortest bond.", "r²SCAN puts the magnetic metals Cr, Fe and Co too low in energy beside many of their compounds, so one that has been made can seem unstable, most of all where that element is among its competing phases.", "Plain r²SCAN's moments in the antiferromagnetic metals that we tested were about right where the measured ones are large, but 1 to 2 μB too high where those are about 2 μB or less. Plain r²SCAN also gives moments, small or large, to many metals that have no magnetic order."], "caution": "Some of these results are doubtful; see the notes after them.", "structure": {"cell": {"a": 3.973, "c": 5.231}, "sites": [["Ca", "1a", 0, 0, 0], ["Fe", "2e", 0, 0.5, 0.5], ["Si", "2h", 0.5, 0.5, 0.2397], ["B", "1b", 0, 0, 0.5]], "relaxed_in": "r²SCAN", "starting_structure": "a calculated one from the Alexandria database"}, "values": {"magnetic_order": "antiferromagnetic", "kind_of_order_is_decided_in_this_method": true, "net_moment_μB_per_formula_unit": 0.0, "site_moments_μB": {"Fe": [1.76, -1.76], "Si": [0.04, -0.04], "B": [0.15, -0.15]}, "list_of_orders": [{"order": "the ground state's order (spins opposed in none of the Fe–Fe pairs at 2.81 Å and all at 5.24 Å)", "energy_meV_per_magnetic_atom": -3.8}, {"order": "spins opposed in none of the Fe–Fe pairs at 2.81 Å and half at 5.24 Å", "energy_meV_per_magnetic_atom": -1.2}, {"order": "parallel spins", "energy_meV_per_magnetic_atom": 0}, {"order": "spins opposed in half of the Fe–Fe pairs at 2.81 Å and none at 5.24 Å", "energy_meV_per_magnetic_atom": 62}, {"order": "spins opposed in all of the Fe–Fe pairs at 2.81 Å and none at 5.24 Å (1.1 μB on Fe)", "energy_meV_per_magnetic_atom": 113}]}, "ground_state": {"method": "r²SCAN", "program": "dft", "energy_above_hull_meV_per_atom": 100}, "notes_on_the_results": {"notes": ["By their coarse meshes of k-points, the list's energies can be several meV off.", "Spins are parallel out to 3.97 Å, and opposed in all of the Fe–Fe pairs at 5.23 Å and in none at 5.62 Å. The spins form alternating (001) layers, 5.2 Å apart.", "This is the lowest state found from 16 collinear starts. The list's distances and energies, per Fe, are from rougher runs with fewer k-points, on the structure relaxed from parallel spins. With the two compared states relaxed and with the full k-points, this state lies 9.7 meV per Fe below parallel spins. The list leaves out further states, from +63 up."]}}